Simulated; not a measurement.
{"formula": "GeSbS", "space_group": "Pnna", "property": "Seebeck coefficient against doping and temperature", "of": {"carriers": "electrons"}, "method": {"name": "Boltzmann equation at a constant relaxation time, on r²SCAN's bands with spin–orbit coupling and without rVV10", "program": "The DFT code and BoltzTraP2 26.3.1", "known_error": "In our only tests with gaps over 1 eV in r²SCAN, on three oxides and TiCoSb, whose gaps reach 2.2 eV, it fell short of all 14 measured coefficients, typically by a third. Our checks add no k-points between the lines that a note describes, so a value can occasionally be off by several times what they show, above all where many bands cross near an edge, as in a supercell."}, "notes": ["Each mass is that of one parabolic band with as many electrons and the same conductivity or Seebeck coefficient.", "The values without an axis are for grains of all orientations side by side.", "While one sign of carrier conducts, the coefficient depends on how the relaxation time changes with energy, and not on its length. The second set of values has scattering in proportion to the density of states, which in doped crystals missed measurements by more, nearly always falling short, and sometimes had the wrong sign.", "The highest power factor is sought among the dopings of 10¹⁷ to 10²¹ per cm³ that give the coefficient the carriers' own sign, and leave the Fermi level within 0.5 eV of the gap.", "Doping only moves the Fermi level in the static crystal's bands, which is crude at 10²¹ per cm³. Phonon drag and polarons are left out, and whether the crystal can be so doped or so heated isn't calculated.", "The remaining notes are on the crystal's structure and ground state.", "The gap in r²SCAN+rVV10 is typically 20 to 30% too narrow, by our tests."], "values": {"net_doping_per_cm3": [1e+18, 1e+19, 1e+20, 1e+21], "seebeck_coefficient_microvolt_per_K": {"300 K": [-533, -338, -164, -52], "600 K": [-642, -444, -253, -92], "900 K": [-694, -496, -300, -117]}, "seebeck_coefficient_with_scattering_by_density_of_states_microvolt_per_K": {"300 K": [-458, -264, -96, -31], "600 K": [-566, -369, -182, -62], "900 K": [-631, -433, -241, -86]}, "seebeck_coefficient_by_axis_microvolt_per_K": {"a": {"300 K": [-534, -338, -162, -35], "600 K": [-631, -433, -241, -73], "900 K": [-680, -482, -286, -106]}, "b": {"300 K": [-534, -339, -169, -58], "600 K": [-650, -452, -262, -101], "900 K": [-703, -505, -310, -127]}, "c": {"300 K": [-532, -337, -162, -58], "600 K": [-643, -446, -255, -95], "900 K": [-694, -496, -300, -115]}}, "conductivity_over_relaxation_time_1e18_per_ohm_m_s": {"300 K": [0.055, 0.55, 5.0, 35], "600 K": [0.044, 0.44, 4.2, 32], "900 K": [0.037, 0.37, 3.6, 29]}, "conductivity_over_relaxation_time_by_axis_1e18_per_ohm_m_s": {"a": {"300 K": [0.05, 0.5, 4.6, 27], "600 K": [0.038, 0.38, 3.6, 24], "900 K": [0.03, 0.3, 2.9, 21]}, "b": {"300 K": [0.053, 0.53, 4.8, 36], "600 K": [0.044, 0.44, 4.2, 35], "900 K": [0.038, 0.38, 3.7, 33]}, "c": {"300 K": [0.063, 0.63, 5.7, 40], "600 K": [0.05, 0.5, 4.8, 38], "900 K": [0.042, 0.42, 4.1, 34]}}, "undoped_seebeck_coefficient_microvolt_per_K": {"900 K": -624}, "undoped_seebeck_coefficient_with_scattering_by_density_of_states_microvolt_per_K": {"900 K": -821}, "undoped_seebeck_coefficient_by_axis_microvolt_per_K": {"a": {"900 K": -601}, "b": {"900 K": -570}, "c": {"900 K": -694}}, "undoped_conductivity_over_relaxation_time_1e18_per_ohm_m_s": {"900 K": 0.00061}, "undoped_conductivity_over_relaxation_time_by_axis_1e18_per_ohm_m_s": {"a": {"900 K": 0.0005}, "b": {"900 K": 0.00065}, "c": {"900 K": 0.00067}}, "undoped_carriers_of_each_sign_per_cm3": {"900 K": 1.3e+16}, "fermi_level_above_the_conduction_band_bottom_eV": {"300 K": [-0.09, -0.03, 0.04, 0.19], "600 K": [-0.25, -0.13, -0.01, 0.18], "900 K": [-0.44, -0.26, -0.08, 0.16]}, "conductivity_mass_in_electron_masses": {"300 K": [0.51, 0.51, 0.56, 0.81], "600 K": [0.64, 0.65, 0.67, 0.87], "900 K": [0.77, 0.77, 0.79, 0.96]}, "seebeck_mass_in_electron_masses": {"300 K": [1.4, 1.4, 1.5, 1.7], "600 K": [1.6, 1.6, 1.6, 1.6], "900 K": [1.6, 1.6, 1.6, 1.5]}, "highest_power_factor_over_relaxation_time_1e10_W_per_m_K2_s": {"300 K": 14, "600 K": 34, "900 K": 47}, "doping_at_that_power_factor_per_cm3": {"300 K": 2e+20, "600 K": 4e+20, "900 K": 5e+20}, "seebeck_coefficient_at_that_power_factor_microvolt_per_K": {"300 K": -120, "600 K": -157, "900 K": -173}, "gap_of_these_bands_eV": 1.65}, "structure": {"cell": {"a": 5.291, "b": 10.404, "c": 12.58}, "sites": [["Ge", "4c", 0.25, 0, 0.2489], ["Ge", "4d", 0.6685, 0.25, 0.25], ["Sb", "8e", 0.0779, 0.6053, 0.8856], ["S", "8e", 0.077, 0.6405, 0.3646]], "relaxed_in": "r²SCAN+rVV10", "starting_structure": "a guess, made by putting other elements into a known structure and scaling its cell"}, "ground_state": {"method": "r²SCAN+rVV10", "program": "dft", "energy_above_hull_meV_per_atom": 15, "magnetic_order": "none"}, "notes_on_the_results": {"notes": ["The bands have a gap of 1.65 eV, against a gap of 1.68 eV without spin–orbit coupling.", "The sums count the calculated bands' states within 1.2 eV of the band edges, with BoltzTraP2's limit on the Fermi function's argument (fd._FD_XMAX) set to 60. For the second set, our script finds the mean squared velocity at each energy in bins of 0.005 meV, on up to eight randomly shifted k-meshes.", "BoltzTraP2 interpolated the bands from 1,130 k-points that symmetry leaves distinct, and misses further points near the edges by about 1 meV. The crystal's lattice planes lie up to 12.6 Å apart, so each k-point near a band edge was put on a line of 16 across the zone, at right angles to those planes. As a check, the sums were repeated with lines of half as many, and with a Fourier series that is smoother from one line to the next, each time with other random shifts. That changes the given tables of Seebeck coefficients and conductivities by 1% or less, with a coefficient's size taken as at least 86 μV/K and at most 500.", "The undoped values hang on the gap, and the coefficient above all on the assumption that electrons and holes have the same relaxation time. At 900 K they hold only for a perfect crystal, since a real one's defects can outnumber so few carriers. At 300 and 600 K so few carriers cross the gap that they aren't given."]}, "run_times": {"this_property": ["r²SCAN single point (24 atoms, 16 k-points): 19 s on 4 vCPUs (AMD EPYC).", "r²SCAN single point (24 atoms, 60 k-points): 14 s on 16 vCPUs (AMD EPYC).", "r²SCAN single point with band energies, 3 runs (24 atoms, 16 k-points): from 12 s (bands at 10 k-points) to 18 s (bands at 45 k-points) on 16 vCPUs (AMD EPYC), summing to 44 s.", "r²SCAN+SOC single point with band energies, 5 runs (24 atoms, 16 k-points): from 24 s (bands at 18 k-points) to 4.1 min (bands at 128 k-points) on 16 vCPUs, summing to 11 min.", "r²SCAN+SOC single point with band energies, 6 runs (24 atoms, 16 k-points): from 2.2 min to 7.2 min (both of those: bands at 126 k-points) on 16 vCPUs (Intel Xeon), summing to 27 min.", "BoltzTraP2, band interpolation and Boltzmann transport, 3 runs (24 atoms, 23 bands): from 21 s (1,130 irreducible k-points) to 23 s (605 irreducible k-points) on 4 vCPUs, summing to 66 s.", "Together these used 10 vCPU-hours."]}}